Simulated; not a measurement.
{"formula": "PtSe2", "space_group": "R-3m", "property": "band gap", "method": {"name": "HSE06, without phonons or spin–orbit coupling, but for the values that name the coupling", "program": "dft", "known_error": "In our tests on nine compounds of Pd, Pt or Ir without moments, none an oxide, fluoride or chloride, HSE06 missed the measured gap by 0.3 eV on average, either way."}, "notes": ["HSE06's band edges were sought on its k-mesh, at points where the ground state's bands lie at or near their edges, and where its own levels pointed to a narrower gap. So a place that symmetry doesn't fix is usually taken from those bands, and is only rough.", "The change that spin–orbit coupling makes to the gap is from HSE06 made self-consistent with it.", "Coordinates of k are in the reciprocal axes of the conventional cell."], "structure": {"cell": {"a": 3.692, "c": 17.276}, "sites": [["Pt", "3a", 0, 0, 0], ["Se", "6c", 0, 0, 0.2568]], "relaxed_in": "r²SCAN+rVV10", "starting_structure": "a calculated one from the Open Quantum Materials Database"}, "values": {"band_gap_eV": 0.79, "gap_type": "indirect", "valence_top_at": "near k = (0.06, 0.02, 0)", "conduction_bottom_at": "near k = (0.25, 0.25, 0)", "least_direct_gap_eV": 1.37, "least_direct_gap_at": "near k = (0.23, 0, 0.89)", "band_gap_with_spin_orbit_eV": 0.76, "least_direct_gap_with_spin_orbit_eV": 1.34}, "measured": ["Measured on PtSe2 (1T, P-3m1): band gap 0.62 eV (film, bilayer, scanning tunneling spectroscopy)."], "ground_state": {"method": "r²SCAN+rVV10", "program": "dft", "energy_above_hull_meV_per_atom": 10, "band_gap_eV": 0.47, "band_gap_with_spin_orbit_eV": 0.44, "magnetic_order": "none"}, "notes_on_the_results": {"notes": ["The remaining notes are on the crystal's structure and ground state.", "The crystal lies 10 meV per atom above another structure of this formula, a measured one (COD 1539198) in space group P-3m1."]}, "run_times": {"this_property": ["HSE06 single point with band energies, 2 runs (3 atoms): 8 s (64 k-points, bands at 2 k-points) and 14 s (256 k-points, bands at 3 k-points) on 16 vCPUs (AMD EPYC).", "HSE06 single point (3 atoms, 256 k-points): 15 s on 16 vCPUs (AMD EPYC).", "HSE06+SOC single point with band energies (3 atoms, 64 k-points, bands at 2 k-points): 27 s on 16 vCPUs (AMD EPYC).", "Together these used 17 vCPU-minutes."]}}